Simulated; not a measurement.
{"material": "amorphous Nb₀.₉Ta₀.₁O₂.₅ on GaN", "family": "amorphous insulators on GaN and silicon carbide", "design": {"channel": "GaN", "host": "Nb", "guest": "Ta", "share": 0.1, "nitrogen": 0}, "what": "one cell of amorphous Nb₀.₉Ta₀.₁O₂.₅", "formula": "Nb25Ta3O70", "method": "Quenched from the melt with the learned potential PET-MAD, which also gave the vibrations, and relaxed with its cell in r²SCAN (our DFT code). The gap with vibrations is from one snapshot, so its difference from the gap at rest is noisy. A gap is at Γ. It passes over one filled level for every 20 anions, and up to as many empty ones that are spread over fewer than ten atoms. Our DFT code is version 0.2.0, and VASP is version 6.6.1, in our patched build r10. PET-MAD gives forces in two ways, as the gradient of its energy and by a quicker direct prediction, which needn't agree with it. This cell was quenched with the gradient, and the glasses in the method's own check against measurements with the direct forces. The optical permittivity is from r²SCAN in VASP.", "check_against_measurements": {"summary": "Barriers for holes were compared with 18 photoemission values from three groups, mostly of simple oxides on GaN. A change of insulator within one group's values was 0.63 eV off, against 1.03 eV for predicting no change, but among the metal oxides alone it was hardly better than predicting no change. Barriers for electrons failed the same check (1.6 eV off, no better than no change), and oxynitrides, the interface's own dipole and the other properties are unchecked.", "properties": {"barrier for holes": {"bar": "missed, with an error in a change of 0.63 eV, where 0.5 was allowed and predicting no change gives 1.03", "least_change_taken_as_resolved": "0.65 eV"}}, "failed": {"barrier for electrons": "an error in a change of 1.63 eV, against a bar of 0.50 and 1.60 for predicting no change"}}, "known_limit": "Against 12 measured cases on GaN and SiC, ten of this method's conduction edges were within about 0.8 eV, as often high as low. MgO's was about 3 eV too low, and that of an oxide of Al and Ti 1.5 eV too high. So a change in the barrier for electrons between insulators was no better than predicting none.", "caveats": ["By our own rule, a cell is partly crystallised if its cations' strongest Bragg peak is over half a perfect crystal's. Glassy ones have 0.15 to 0.4 of it, and some lie between.", "The hybrid's gaps of these glasses can miss those of real films by about 2 eV either way. Silica's is 9.9 eV against a measured 8.9 (Afanas'ev and Stesmans, 2000), and MgO's barriers on GaN are 2.3 eV for holes and 0.1 for electrons, against a measured 1.2 and 2.8 (Supardan and colleagues, 2019)."], "quench_ps": 14.7, "partly_crystallised": false, "density_g_cm3": 4.144, "optical_permittivity_zz": 4.02, "gap_ev": {"r2scan": 3.502, "hse06": 4.523, "dielectric_dependent_pbe0": 5.275, "dielectric_dependent_pbe0_with_vibrations": 4.672}, "cations": {"Nb": {"anions_around": 5.32, "median_bond_angstrom": 1.94}, "Ta": {"anions_around": 5.333, "median_bond_angstrom": 1.93}}, "largest_force_left_ev_angstrom": 0.045, "structure_from_learned_potential": {"lattice_angstrom": [[11.637, 0.0, 0.0], [0.0, 11.637, 0.0], [0.0, 0.0, 11.637]], "sites_fractional": [["Nb", 0.0867, 0.8778, 0.8374], ["Nb", 0.4063, 0.7511, 0.6238], ["Nb", 0.7308, 0.333, 0.0258], ["O", 0.7432, 0.3598, 0.7132], ["Ta", 0.3354, 0.8887, 0.3269], ["O", 0.1203, 0.5206, 0.7588], ["O", 0.2872, 0.3819, 0.8241], ["Nb", 0.6189, 0.3755, 0.3143], ["O", 0.5514, 0.6293, 0.1479], ["O", 0.3877, 0.6669, 0.7656], ["O", 0.9145, 0.4928, 0.6549], ["O", 0.97, 0.5503, 0.3459], ["O", 0.5295, 0.5201, 0.9117], ["Nb", 0.7569, 0.8436, 0.3747], ["O", 0.8752, 0.1774, 0.7952], ["O", 0.1405, 0.6435, 0.133], ["O", 0.303, 0.2147, 0.3243], ["O", 0.2055, 0.9916, 0.3372], ["O", 0.7128, 0.3321, 0.4275], ["O", 0.9477, 0.3828, 0.8431], ["O", 0.0532, 0.1055, 0.2105], ["O", 0.3301, 0.3471, 0.1192], ["Nb", 0.0949, 0.111, 0.0575], ["O", 0.1288, 0.9627, 0.0048], ["Nb", 0.1266, 0.3593, 0.8358], ["O", 0.4502, 0.7673, 0.3305], ["Nb", 0.1658, 0.7573, 0.4903], ["Nb", 0.3732, 0.2085, 0.1728], ["O", 0.8316, 0.1907, 0.5901], ["O", 0.1194, 0.7657, 0.9456], ["O", 0.4316, 0.0151, 0.2915], ["O", 0.7306, 0.1696, 0.0019], ["O", 0.9342, 0.9362, 0.841], ["O", 0.5989, 0.2975, 0.8884], ["O", 0.2017, 0.9922, 0.7847], ["Ta", 0.2154, 0.4995, 0.1114], ["Nb", 0.5671, 0.1454, 0.9195], ["O", 0.9281, 0.3009, 0.3041], ["O", 0.9898, 0.1153, 0.4287], ["O", 0.768, 0.6689, 0.4407], ["Nb", 0.1485, 0.8051, 0.1106], ["O", 0.9015, 0.5852, 0.1051], ["O", 0.7378, 0.4915, 0.2652], ["O", 0.2921, 0.8501, 0.1634], ["Nb", 0.8448, 0.6009, 0.2529], ["Nb", 0.0084, 0.6131, 0.6911], ["Nb", 0.6343, 0.4602, 0.782], ["Nb", 0.575, 0.0795, 0.3647], ["O", 0.1004, 0.7821, 0.7135], ["O", 0.7247, 0.86, 0.5394], ["Nb", 0.0355, 0.4016, 0.3606], ["O", 0.8752, 0.356, 0.0705], ["O", 0.3191, 0.865, 0.498], ["O", 0.2058, 0.7481, 0.3418], ["O", 0.67, 0.028, 0.863], ["O", 0.7377, 0.1246, 0.3594], ["Ta", 0.7321, 0.7065, 0.5925], ["Nb", 0.4643, 0.6188, 0.2656], ["O", 0.4073, 0.3431, 0.5035], ["O", 0.0429, 0.8675, 0.2066], ["O", 0.4328, 0.1185, 0.8196], ["O", 0.8832, 0.929, 0.353], ["O", 0.4897, 0.4425, 0.7187], ["O", 0.752, 0.4685, 0.9264], ["Nb", 0.9259, 0.5023, 0.9595], ["O", 0.6339, 0.9253, 0.3224], ["Nb", 0.3372, 0.0416, 0.7161], ["O", 0.1619, 0.3624, 0.4606], ["O", 0.2621, 0.1209, 0.1087], ["O", 0.1228, 0.2319, 0.9476], ["O", 0.324, 0.5551, 0.2218], ["O", 0.2956, 0.6609, 0.5566], ["O", 0.8708, 0.7219, 0.6635], ["O", 0.9403, 0.6212, 0.8612], ["O", 0.9411, 0.3478, 0.5093], ["O", 0.4147, 0.9056, 0.6965], ["O", 0.1262, 0.4123, 0.2265], ["Nb", 0.0438, 0.9912, 0.3422], ["Nb", 0.2891, 0.2612, 0.4775], ["Nb", 0.9012, 0.3224, 0.6753], ["O", 0.5266, 0.4965, 0.3614], ["O", 0.7851, 0.7487, 0.2401], ["O", 0.2932, 0.1341, 0.5931], ["O", 0.0717, 0.2865, 0.7036], ["O", 0.4943, 0.1444, 0.0605], ["O", 0.0912, 0.4604, 0.9896], ["O", 0.6797, 0.5944, 0.7102], ["Nb", 0.8359, 0.0675, 0.8896], ["Nb", 0.8534, 0.2118, 0.4347], ["O", 0.5261, 0.2315, 0.2935], ["Nb", 0.3895, 0.5198, 0.8407], ["O", 0.6297, 0.3534, 0.1453], ["O", 0.0651, 0.6386, 0.5365], ["O", 0.3065, 0.5453, 0.981], ["O", 0.0704, 0.8874, 0.4762], ["O", 0.9357, 0.0891, 0.0137], ["O", 0.5493, 0.7168, 0.5754], ["O", 0.5353, 0.081, 0.5068]]}, "structure_after_r2scan": {"lattice_angstrom": [[11.51, 0.082, 0.247], [0.082, 12.176, 0.292], [0.247, 0.292, 11.408]], "sites_fractional": [["Nb", 0.1339, 0.9133, 0.8109], ["Nb", 0.4011, 0.752, 0.6325], ["Nb", 0.722, 0.3208, 0.0361], ["O", 0.7421, 0.3616, 0.722], ["Ta", 0.3352, 0.8812, 0.325], ["O", 0.1166, 0.5268, 0.7597], ["O", 0.2809, 0.3872, 0.8339], ["Nb", 0.5845, 0.3635, 0.3331], ["O", 0.5344, 0.6279, 0.1266], ["O", 0.3825, 0.6617, 0.7736], ["O", 0.9097, 0.4893, 0.643], ["O", 0.9554, 0.5336, 0.3621], ["O", 0.5145, 0.5033, 0.9211], ["Nb", 0.7569, 0.8366, 0.3669], ["O", 0.8994, 0.1905, 0.8066], ["O", 0.11, 0.6794, 0.1199], ["O", 0.2948, 0.1891, 0.3326], ["O", 0.2017, 0.9872, 0.3206], ["O", 0.6943, 0.3149, 0.4293], ["O", 0.9392, 0.3923, 0.8461], ["O", 0.0492, 0.1222, 0.2112], ["O", 0.3922, 0.3098, 0.1426], ["Nb", 0.1029, 0.1172, 0.0576], ["O", 0.1481, 0.9805, 0.9832], ["Nb", 0.1172, 0.3708, 0.8411], ["O", 0.4474, 0.7633, 0.3142], ["Nb", 0.1594, 0.7772, 0.5092], ["Nb", 0.3918, 0.1711, 0.1796], ["O", 0.8233, 0.193, 0.6094], ["O", 0.1572, 0.7945, 0.9179], ["O", 0.4334, 0.0081, 0.2927], ["O", 0.7381, 0.1688, 0.0036], ["O", 0.9754, 0.963, 0.8118], ["O", 0.598, 0.2923, 0.8993], ["O", 0.2478, 0.0223, 0.7663], ["Ta", 0.1772, 0.5411, 0.1106], ["Nb", 0.5893, 0.1376, 0.9156], ["O", 0.9201, 0.2974, 0.3102], ["O", 0.9694, 0.1055, 0.429], ["O", 0.7725, 0.66, 0.4487], ["Nb", 0.1555, 0.8347, 0.0863], ["O", 0.8846, 0.5659, 0.1221], ["O", 0.7152, 0.4875, 0.2917], ["O", 0.2955, 0.8512, 0.1494], ["Nb", 0.8236, 0.5878, 0.2761], ["Nb", 0.9865, 0.6, 0.6993], ["Nb", 0.6259, 0.4541, 0.7909], ["Nb", 0.5717, 0.0601, 0.3832], ["O", 0.1673, 0.8307, 0.6815], ["O", 0.7231, 0.8493, 0.5333], ["Nb", 0.0269, 0.3933, 0.3611], ["O", 0.8678, 0.3475, 0.0735], ["O", 0.326, 0.8743, 0.4935], ["O", 0.2053, 0.7664, 0.3532], ["O", 0.7023, 0.0278, 0.8634], ["O", 0.7263, 0.1055, 0.4035], ["Ta", 0.726, 0.7008, 0.598], ["Nb", 0.4464, 0.6198, 0.2509], ["O", 0.442, 0.3285, 0.443], ["O", 0.05, 0.9002, 0.1857], ["O", 0.483, 0.1114, 0.7882], ["O", 0.8828, 0.9195, 0.3366], ["O", 0.4846, 0.447, 0.7194], ["O", 0.737, 0.4609, 0.9392], ["Nb", 0.9045, 0.4979, 0.9731], ["O", 0.6352, 0.9249, 0.3189], ["Nb", 0.3927, 0.0481, 0.6793], ["O", 0.1664, 0.3591, 0.4482], ["O", 0.2632, 0.122, 0.1027], ["O", 0.109, 0.2434, 0.9562], ["O", 0.2978, 0.5663, 0.213], ["O", 0.2967, 0.6742, 0.5552], ["O", 0.861, 0.7194, 0.6742], ["O", 0.924, 0.6152, 0.8672], ["O", 0.9409, 0.334, 0.5154], ["O", 0.4243, 0.897, 0.6963], ["O", 0.1136, 0.4278, 0.2192], ["Nb", 0.0407, 0.9931, 0.3331], ["Nb", 0.2993, 0.2657, 0.4624], ["Nb", 0.9002, 0.3195, 0.6844], ["O", 0.5075, 0.5053, 0.3479], ["O", 0.7719, 0.7355, 0.2426], ["O", 0.3071, 0.1633, 0.5908], ["O", 0.076, 0.3054, 0.7058], ["O", 0.505, 0.1098, 0.0521], ["O", 0.0736, 0.4696, 0.9915], ["O", 0.6758, 0.5852, 0.7182], ["Nb", 0.8637, 0.0644, 0.8844], ["Nb", 0.845, 0.2058, 0.448], ["O", 0.5354, 0.1941, 0.2987], ["Nb", 0.3785, 0.5167, 0.8449], ["O", 0.6288, 0.3414, 0.1692], ["O", 0.0573, 0.6642, 0.5562], ["O", 0.2855, 0.5498, 0.9826], ["O", 0.0595, 0.8985, 0.4757], ["O", 0.9422, 0.0677, 0.0195], ["O", 0.548, 0.7155, 0.5819], ["O", 0.5027, 0.0543, 0.5313]]}, "run_times": ["r²SCAN and HSE06 on the channel's crystal in our DFT code (4 atoms): 11 s on 16 vCPUs (Intel Xeon).", "melt and quench of the insulator on the channel with PET-MAD, 10 runs (282 atoms): 625 to 2,022 s each on 16 vCPUs (AMD EPYC, Intel Xeon).", "r²SCAN relaxation of the stack in our DFT code, 10 runs (372 atoms): 559 to 1,070 s each on 16 vCPUs (AMD EPYC, Intel Xeon).", "melt, quench and vibrations of the glass with PET-MAD, on its energy's gradient, 6 runs (98 atoms): 2,142 to 3,237 s each on 4 vCPUs (AMD EPYC, Intel Xeon).", "r²SCAN relaxation of the glass in our DFT code, 6 runs (98 atoms): 207 to 795 s each on 16 vCPUs (AMD EPYC, Intel Xeon).", "levels of the glass in our DFT code, once with HSE06 and twice with dielectric-dependent PBE0, 6 runs (98 atoms): 240 to 458 s each on 16 vCPUs (AMD EPYC, Intel Xeon)."]}